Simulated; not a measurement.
{"formula": "GaGeI", "space_group": "Cmcm", "property": "Bader charges", "method": {"name": "r²SCAN+rVV10, with Bader's analysis of the density", "program": "our DFT code", "known_error": "In our tests on over 100 crystals, our DFT code's and VASP's mean charges of an element differed by 0.01 e in the median, and by about 0.3 e at most, in perchlorates, where our DFT code's match a calculation with all the electrons."}, "notes": ["A Bader charge is not an oxidation state: in a salt it's usually smaller, and in an alloy it also counts how the atoms share the space.", "Our own script averages the atoms' charges, and gives any maximum of the density on a bond between two like atoms of a non-metal or metalloid to those atoms.", "The values leave out spin–orbit coupling."], "caution": "The crystal's structure or ground state is in some doubt; see the notes after the results.", "structure": {"cell": {"a": 4.257, "b": 21.024, "c": 4.009}, "sites": [["Ga", "4c", 0, 0.0907, 0.25], ["Ge", "4c", 0, 0.5343, 0.25], ["I", "4c", 0, 0.8218, 0.25]], "relaxed_in": "r²SCAN+rVV10", "starting_structure": "a calculated one from the Open Quantum Materials Database"}, "values": {"mean_charges_e": {"Ga": 0.59, "Ge": -0.18, "I": -0.4}, "mean_basin_volumes_Å3": {"Ga": 19.0, "Ge": 24.9, "I": 45.8}}, "ground_state": {"method": "r²SCAN+rVV10", "program": "our DFT code", "energy_above_hull_meV_per_atom": 0, "magnetic_order": "none"}, "notes_on_the_results": {"notes": ["The remaining notes are on the crystal's structure and ground state.", "In r²SCAN+rVV10, a gap as narrow as this crystal's is often half the real one, or less."]}, "run_times": {"this_property": ["Our DFT code, r²SCAN+rVV10 single point with Bader charges (6 atoms, 243 k-points): 26 s on 4 vCPUs (Intel Xeon)."]}}